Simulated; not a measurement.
{"formula": "Ba4SiP4", "space_group": "P4_2/nmc", "property": "refractive index and optical absorption", "method": {"name": "r²SCAN+rVV10 by independent particles, moved to HSE06's gap, without excitons, local fields, phonons or spin–orbit coupling", "program": "dft", "known_error": "In our tests on 54 crystals with direct gaps over 1.2 eV, it missed the refractive index measured below the gap by 3% on average, while Abbe numbers were about a quarter too high, and absorption near the edge was often only half the measured."}, "notes": ["The onsets share the error of HSE06's gap. In our tests on 150 semiconductors to which it gave 1 to 4 eV, HSE06 missed the measured gap by 0.3 eV on average, and was up to about 1 eV too narrow in ionic ones.", "Coordinates of k are in the reciprocal axes of the conventional cell."], "caution": "The crystal's structure or ground state is in some doubt; see the notes after the results.", "values": {"refractive_index_at_long_wavelengths": 2.85, "electronic_permittivity": 8.12, "refractive_index_at_589_nm": 3.15, "refractive_index_at_589_nm_by_polarisation": {"across c": 3.11, "along c": 3.25}, "birefringence_at_long_wavelengths": 0.042, "birefringence_at_589_nm": 0.148, "abbe_number": null, "onset_of_direct_absorption_at_1_per_μm_eV": 1.5, "onset_above_band_gap_eV": 0.5, "onset_of_direct_absorption_at_10_per_μm_eV": 1.82, "direct_absorption_at_589_nm_per_μm": 15, "efficiency_of_an_ideal_solar_cell_0.5_μm_thick_by_direct_absorption_percent": 21.0}, "structure": {"origin_choice": 2, "cell": {"a": 9.114, "c": 6.65}, "sites": [["Ba", "8g", 0.25, 0.0203, 0.5718], ["Si", "2a", 0.75, 0.25, 0.75], ["P", "8g", 0.25, 0.538, 0.0604]], "relaxed_in": "r²SCAN+rVV10", "starting_structure": "a calculated one from the Alexandria database"}, "ground_state": {"method": "r²SCAN+rVV10", "program": "dft", "energy_above_hull_meV_per_atom": 32, "magnetic_order": "none"}, "notes_on_the_results": {"notes": ["Every transition is moved up by 0.43 eV, which makes the least direct gap 1.14 eV, as in HSE06. The band gap in HSE06 is 1.00 eV, and without phonons nothing is absorbed between the two.", "The transition across r²SCAN+rVV10's least direct gap, at a point near k = (0, 0, 0.17), is weak: its Kane energy 2|p|²/m is 0.05 eV, as a mean over polarisations (0.08 across c and 0.00 along c). That is summed over the 2 transitions within about 0.03 eV of the lowest. The first transition at that point whose mean Kane energy is 1 eV or more lies 1.41 eV higher.", "Direct absorption that is under 1 per μm, but can still matter in a thick piece, begins at the least direct gap of 1.14 eV.", "The polarisations' onsets lie close together: their spread, from where one reaches 1 per μm to where all do, is 0.04 eV.", "Up to 8 eV, the mean ε₂, smoothed by 0.1 eV, has peaks of 6.7 at 3.1 eV and 10 at 5.3 eV.", "Light of 589 nm lies above the direct gap, so the index there is the real part of a complex one, which we haven't tested and which can change fast with the wavelength. The mean index doesn't rise from 656 nm to 486, where it is 3.27 and 3.13, so it has no Abbe number.", "Sunlight (AM1.5G) offers 48.3 mA/cm² above the band gap of 1.00 eV, of which a film 500 nm thick on a mirror, with no reflection at its front, absorbs 32.6 by direct transitions. With only the radiative loss of a perfect absorber with that gap, a film's efficiency would be 21.0%.", "The remaining notes are on the crystal's structure and ground state.", "The crystal lies 32 meV per atom above another structure of this formula, one from the Materials Project in space group P-43n.", "At its size, the gap in r²SCAN+rVV10 is typically 20 to 40% too narrow, by our tests, and can be under half the real one."]}, "run_times": {"this_property": ["HSE06 single point with band energies (18 atoms, 36 k-points, bands at 5 k-points): 19 s on 32 vCPUs (AMD EPYC).", "r²SCAN+rVV10 single point with independent-particle optics (18 atoms, 72 k-points, 36-point k-mesh for the optics, 201 bands, k·p interpolation between the k-points): 1.7 min on 4 vCPUs (AMD EPYC).", "r²SCAN+rVV10 single point with independent-particle optics (18 atoms, 72 k-points, 1 k-point for the optics, 69 empty bands): 59 s on 4 vCPUs (AMD EPYC).", "Together these used 21 vCPU-minutes."]}}